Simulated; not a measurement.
{"formula": "CaYbSbI", "space_group": "R3m", "property": "Bader charges", "method": {"name": "r²SCAN+rVV10, with Bader's analysis of the density", "program": "our DFT code", "known_error": "In our tests on over 100 crystals, our DFT code's and VASP's mean charges of an element differed by 0.01 e in the median, and by about 0.3 e at most, in perchlorates, where our DFT code's match a calculation with all the electrons."}, "notes": ["A Bader charge is not an oxidation state: in a salt it's usually smaller, and in an alloy it also counts how the atoms share the space.", "Our own script averages the atoms' charges, and gives any maximum of the density on a bond between two like atoms of a non-metal or metalloid to those atoms.", "Electrons between the atoms, as in an electride, count as an atom's unless the density has a maximum there.", "The values leave out spin–orbit coupling.", "The remaining notes are on the crystal's structure and ground state.", "r²SCAN binds trivalent Yb too weakly, by about 0.6 eV for each Yb atom beyond its usual error, and divalent YbCl₂ by 0.4, in our tests against measurement."], "caution": "The crystal's structure or ground state is in some doubt; see the notes after the results.", "structure": {"cell": {"a": 4.553, "c": 22.079}, "sites": [["Ca", "3a", 0, 0, 0], ["Yb", "3a", 0, 0, 0.4751], ["Sb", "3a", 0, 0, 0.7384], ["I", "3a", 0, 0, 0.2357]], "relaxed_in": "r²SCAN+rVV10", "starting_structure": "a calculated one from the Open Quantum Materials Database"}, "values": {"mean_charges_e": {"Ca": 1.43, "Yb": 1.4, "Sb": -1.93, "I": -0.89}, "mean_basin_volumes_Å3": {"Ca": 15.5, "Yb": 19.1, "Sb": 49.0, "I": 48.6}}, "ground_state": {"method": "r²SCAN+rVV10", "program": "our DFT code", "energy_above_hull_meV_per_atom": 52, "magnetic_order": "none"}, "notes_on_the_results": {"notes": ["The remaining notes are on the crystal's structure and ground state.", "r²SCAN puts ytterbium's filled 4f states too high, which often closes a gap. In that functional the crystal's electrons nearly fill whole bands, so the real one may well be a semiconductor.", "Spin–orbit coupling takes the ground state's density of states at the Fermi level from 0.30 to 5.90 per eV per atom. So large a change may come from a sharp peak, and is then unreliable."]}, "run_times": {"this_property": ["Our DFT code, r²SCAN+rVV10 single point with Bader charges (4 atoms, 1,728 k-points): 2.0 min on 4 vCPUs (Intel Xeon)."]}}